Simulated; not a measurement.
{"formula": "Mo3Si", "space_group": "Pm-3n", "property": "the elastic constants, and the bulk, shear and Young's moduli", "method": {"name": "small strains, starting from the crystal as relaxed in r²SCAN+D4", "program": "our DFT code", "run_in": "r²SCAN+D4", "as_run": ["Our DFT code strained the relaxed crystal, in r²SCAN+D4."], "in_general": "The cell is strained slightly along each independent direction, its atoms are relaxed, and the elastic constants are read from the stresses, in the ground state's own method and magnetic order. The moduli are Hill's means for a dense polycrystal at 0 K. They say how a perfect crystal gives at first, and nothing of when it yields or breaks. Our DFT code, VASP or ABINIT gives the forces and stresses, and our own scripts fit the constants to them. Outside our DFT code they also relax the atoms, and they correct VASP's stress for its cutoff."}, "notes": ["Our DFT code strained the relaxed crystal, in r²SCAN+D4."], "values": {"bulk_modulus_in_GPa": 271, "shear_modulus_in_GPa": 143, "Young's_modulus_in_GPa": 365}, "structure": {"cell": {"a": 4.873}, "sites": [["Mo", "6c", 0.25, 0, 0.5], ["Si", "2a", 0, 0, 0]], "relaxed_in": "r²SCAN+D4", "starting_structure": "a measured one from the Crystallography Open Database"}, "notes_on_the_results": {"notes": ["Elastic constants in GPa (atoms relaxed under strains of about 2%): C₁₁ = 509, C₁₂ = 151, C₄₄ = 123.", "A polycrystal, by Hill's mean: bulk modulus 271 GPa, shear modulus 143 GPa, Young's modulus 365 GPa, Poisson's ratio 0.28.", "A scan of these strained cells with the program dftd4 found no sharp step in D4."]}, "run_times": {"this_calculation": ["Our DFT code, r²SCAN+D4 relaxation in a fixed cell for the elastic constants, 3 runs (8 atoms, 14×14×14 k-mesh): from 9 s (1 step) to 78 s (4 steps) on 16 vCPUs (Intel Xeon), summing to 2.7 min.", "dftd4, D4 dispersion coefficients under strain (8 atoms): 1 s on 4 vCPUs (AMD EPYC).", "Together these used 43 vCPU-minutes."]}}